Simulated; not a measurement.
{"formula": "Cr4OF11", "space_group": "C2", "property": "lattice thermal conductivity", "of": {"temperature_K": 600}, "method": {"name": "the phonons' Boltzmann equation with three-phonon, four-phonon and isotope scattering but none by spins, and wave-like tunnelling between branches, on forces from r²SCAN+U", "program": "The DFT code, phono3py 4.13 and FourPhonon 1.3, with our own scripts for the force constants", "known_error": "In our test of r²SCAN near 300 K on 44 crystals that are bonded in three dimensions, it lay typically 13% above single crystals' measured values and 50% above polycrystals', and one in ten was off by a factor of 2. None of those was a metal or a magnet, or held hydrogen."}, "notes": ["The crystal is taken as perfectly ordered, and any mixing of its elements on one kind of site, as in a solid solution, would usually lower the conductivity, and greatly if their masses differ widely.", "The conductivity is a mean over directions, for the perfect lattice as it is at 0 K, whether or not that survives to this temperature.", "The force constants were fitted to the forces in 140 randomly displaced supercells, with Born charges found by perturbation theory with PBEsol+U, on the crystal as relaxed in that, with a U of 2.8 eV on Cr.", "The forces are those of the ferromagnetic state that was calculated, at 0 K. Heat that the spins carry is left out, and so is their scattering of phonons. That scattering would lower the lattice's part, above all where the spins are disordered. In our test at 300 K, MnF₂, MnO and MnTe, and NiO and Fe₂O₃ with a U, came out at 0.7 to 1.4 times their measured conductivities, but Cr₂O₃ at 3.4 times.", "The strongest bonds set the cubic forces' share, which says little of a loosely held atom.", "The carriers' medians are weighted by the heat that each mode carries, and that of the free path needn't be the product of the other two. These medians follow whichever modes still carry the heat, so more scattering can raise them.", "Branches are counted from the lowest at each wavevector.", "The phonons' mesh has 450 wavevectors, and a listed mode's share of the heat is that of all its equivalent wavevectors together. The modes nearest Γ also stand for the longer waves that the mesh misses, so their shares, and those of the lowest frequencies, depend on the mesh.", "Tunnelling between branches is in the conductivity, and is left out of the shares of the heat and of the medians.", "An element's sites are numbered in the order in which the structure lists them.", "The heat capacity and the diffusivity too are the vibrations' alone.", "Wavevectors q are in the reciprocal axes of the conventional cell.", "The remaining notes are on the crystal's structure and ground state.", "In our tests on five chlorides and bromides, the gap in r²SCAN with a U was up to 1.5 eV too narrow. We have tested no fluoride, whose gap may be several eV too narrow.", "r²SCAN+U can choose the wrong magnetic order, or give one to a crystal that really has none."], "caution": "The crystal's structure or ground state is in some doubt; see the notes after the results.", "structure": {"cell": {"a": 9.2, "b": 4.928, "c": 8.45, "beta": 107.16}, "sites": [["Cr", "4c", 0.1173, 0, 0.8832], ["Cr", "4c", 0.1266, 0.4956, 0.3734], ["O", "2a", 0, 0.1302, 0], ["F", "2b", 0, 0.6261, 0.5], ["F", "4c", 0.0006, 0.1794, 0.3133], ["F", "4c", 0.0011, 0.6799, 0.1815], ["F", "4c", 0.2467, 0.8687, 0.7528], ["F", "4c", 0.2496, 0.3122, 0.5655], ["F", "4c", 0.2498, 0.8099, 0.0656]], "relaxed_in": "r²SCAN+U (U = 1 eV on Cr)", "starting_structure": "a calculated one from the Alexandria database"}, "values": {"conductivity_W_per_m_K": 6.5, "conductivity_by_axis_W_per_m_K": {"a": 7.7, "b": 6.0, "c": 5.6}, "principal_conductivities_W_per_m_K": [5.6, 6.0, 8.0], "isotopically_pure_conductivity_W_per_m_K": 6.5, "conductivity_in_100_nm_grains_W_per_m_K": 5.4, "conductivity_by_axis_within_one_100_nm_grain_W_per_m_K": {"a": 6.3, "b": 5.0, "c": 4.5}, "frequency_below_which_heat_is_carried_in_100_nm_grains_cm-1": {"50%": 95, "90%": 241}, "percent_of_heat_by_the_lowest_three_branches_in_100_nm_grains": 70, "lattice_thermal_diffusivity_mm2_per_s": 1.9, "isochoric_heat_capacity_MJ_per_m3_K": 3.39, "heat_carriers": {"median_free_path_nm": 16, "median_speed_km_per_s": 3.7, "median_lifetime_ps": 4.1, "percent_of_heat_capacity_that_carries_half_the_heat": 1.4}, "frequency_below_which_heat_is_carried_cm-1": {"50%": 80, "90%": 211}, "percent_of_heat_by_frequency_cm-1": {"0 to 50": 26, "50 to 100": 37, "100 to 150": 23, "150 to 200": 3, "200 to 250": 4, "250 to 300": 2, "300 to 350": 1, "over 350": 5}, "percent_of_heat_by_branch": {"1": 31, "2": 27, "3": 17, "4": 6, "5": 4, "6": 2, "7 to 48": 14}, "modes_that_carry_the_most_heat": [{"branch": 3, "at": "q = (1/5, 0, 0)", "equivalent_wavevectors": 2, "frequency_cm-1": 45, "speed_km_per_s": 5.9, "lifetime_ps": 19, "percent_of_heat": 2.1}, {"branch": 2, "at": "q = (1/5, 1/9, 0)", "equivalent_wavevectors": 4, "frequency_cm-1": 43, "speed_km_per_s": 5.7, "lifetime_ps": 11, "percent_of_heat": 2.1}, {"branch": 2, "at": "q = (0, 1/9, 1/5)", "equivalent_wavevectors": 4, "frequency_cm-1": 43, "speed_km_per_s": 5.4, "lifetime_ps": 12, "percent_of_heat": 2.0}, {"branch": 1, "at": "q = (1/5, 1/9, −1/5)", "equivalent_wavevectors": 4, "frequency_cm-1": 45, "speed_km_per_s": 5.2, "lifetime_ps": 11, "percent_of_heat": 1.7}, {"branch": 2, "at": "q = (1/5, 1/9, −1/5)", "equivalent_wavevectors": 4, "frequency_cm-1": 47, "speed_km_per_s": 5.3, "lifetime_ps": 9.7, "percent_of_heat": 1.5}, {"branch": 1, "at": "q = (1/5, 1/9, 0)", "equivalent_wavevectors": 4, "frequency_cm-1": 28, "speed_km_per_s": 2.7, "lifetime_ps": 36, "percent_of_heat": 1.5}, {"branch": 1, "at": "q = (1/5, 0, −1/5)", "equivalent_wavevectors": 2, "frequency_cm-1": 27, "speed_km_per_s": 2.9, "lifetime_ps": 46, "percent_of_heat": 1.3}, {"branch": 2, "at": "q = (1/5, 1/9, 1/5)", "equivalent_wavevectors": 4, "frequency_cm-1": 48, "speed_km_per_s": 4.7, "lifetime_ps": 12, "percent_of_heat": 1.2}], "heat_capacity_weighted_anharmonic_linewidth_percent_of_frequency": 3.4, "cubic_forces_at_classical_thermal_displacements_percent_of_harmonic": 24, "four_phonon_percent_of_heat_carrying_phonons_scattering": 12, "tunnelling_percent_of_conductivity": 15}, "ground_state": {"method": "r²SCAN+U", "program": "dft", "energy_above_hull_meV_per_atom": 28, "magnetic_order": "ferromagnetic", "kind_of_order_is_decided_in_this_method": false}, "notes_on_the_results": {"notes": ["The direction of the lowest principal value lies 1° from c.", "The conductivity would be 12% higher without four-phonon scattering, and unchanged in the relaxation-time approximation.", "Our own correction for the longest sound waves, which phono3py's mesh samples poorly, gives 9% of the conductivity.", "The grains' walls are taken to scatter every phonon. The conductivity in grains includes 0.98 W/(m K) of tunnelling, which was calculated again with the walls' scattering added to the modes' widths. The values by axis within one grain include tunnelling.", "Tunnelling isn't calculated again for the mean values without four-phonon scattering and with one isotope of each element, but is held at 0.98 W/(m K).", "By the fitted force constants, the lowest optical mode at Γ is 134 cm⁻¹, with 74% of its kinetic energy on F (25% on F4 and 19% on F6) and 25% on Cr (13% on Cr2 and 12% on Cr1); and the lowest mode of the waves that double the cell, at q = (0, 0, 1/2), is 86 cm⁻¹, moving the atoms mostly along c, with 51% of its kinetic energy on F (16% on F6 and 13% on F2) and 44% on Cr (36% on Cr1). A mode can be low because its atoms are heavy, so these shares needn't show which atom is held most loosely.", "A separate calculation of its harmonic spectrum, by frozen waves, found no imaginary mode at its own wavevectors.", "The remaining notes are on the crystal's structure and ground state.", "The magnetic order is undecided, since the runs disagree on how the lowest states rank."]}, "run_times": {"this_property": ["Drawing of randomly displaced supercells: 3 s on 4 vCPUs (Intel Xeon).", "r²SCAN+U single point, 146 runs (spin-polarised): from 12 s (48 atoms, 2×2×2 k-mesh) to 1.9 min (80 atoms, 8 k-points) on 16 vCPUs, summing to 1.7 h.", "PBEsol+U single point, 4 runs (16 atoms, spin-polarised): from 13 s (30 k-points, light settings) to 41 s (64 k-points) on 4 vCPUs (Intel Xeon), summing to 88 s.", "PBEsol+U single point, 2 runs (16 atoms, 240 k-points, spin-polarised): 18 to 27 s each on 16 vCPUs (Intel Xeon).", "PBEsol+U search for the lowest filling of the orbitals, 2 runs (16 atoms, 15 k-points, spin-polarised, light settings): 9 to 16 s each on 4 vCPUs (Intel Xeon).", "PBEsol+U relaxation (16 atoms, 96 k-points, spin-polarised, 6 steps): 30 s on 16 vCPUs (Intel Xeon).", "PBEsol+U single point with band energies, 2 runs (16 atoms, 240 k-points, spin-polarised): 23 s (bands at 35 k-points) and 41 s (bands at 219 k-points) on 16 vCPUs (Intel Xeon).", "PBEsol+U DFPT permittivity and Born charges with their ground state (16 atoms, 144 k-points, further k-points of its own for the field's response, spin-polarised): 96 s on 16 vCPUs (Intel Xeon).", "phono3py and FourPhonon, phonon Boltzmann transport with three-phonon scattering and randomly sampled four-phonon processes, after a fit of force constants to given forces (16 atoms, 450 three-phonon q-points): 8.3 min on 16 vCPUs (Intel Xeon).", "Together these used 30 vCPU-hours."]}}